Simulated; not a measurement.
{"formula": "NiPdZnGa", "space_group": "F-43m", "property": "Bader charges", "method": {"name": "r²SCAN, with Bader's analysis of the density", "program": "our DFT code", "known_error": "In our tests on over 100 crystals, our DFT code's and VASP's mean charges of an element differed by 0.01 e in the median, and by about 0.3 e at most, in perchlorates, where our DFT code's match a calculation with all the electrons."}, "notes": ["A Bader charge is not an oxidation state: in a salt it's usually smaller, and in an alloy it also counts how the atoms share the space.", "Our own script averages the atoms' charges, and gives any maximum of the density on a bond between two like atoms of a non-metal or metalloid to those atoms.", "Electrons between the atoms, as in an electride, count as an atom's unless the density has a maximum there."], "structure": {"cell": {"a": 5.932}, "sites": [["Ni", "4a", 0, 0, 0], ["Pd", "4b", 0.5, 0.5, 0.5], ["Zn", "4c", 0.25, 0.25, 0.25], ["Ga", "4d", 0.75, 0.75, 0.75]], "relaxed_in": "r²SCAN", "starting_structure": "a calculated one from the Open Quantum Materials Database"}, "values": {"mean_charges_e": {"Ni": -0.19, "Pd": -0.67, "Zn": 0.41, "Ga": 0.44}, "mean_basin_volumes_Å3": {"Ni": 12.5, "Pd": 16.5, "Zn": 11.1, "Ga": 12.1}}, "ground_state": {"method": "r²SCAN", "program": "our DFT code", "energy_above_hull_meV_per_atom": 80, "magnetic_order": "none"}, "run_times": {"this_property": ["Our DFT code, r²SCAN single point with Bader charges (4 atoms, 16×16×16 k-mesh): 27 s on 4 vCPUs (Intel Xeon)."]}}